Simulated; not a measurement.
{"formula": "CsGa3S5", "space_group": "P2_1/c", "property": "band gap", "method": {"name": "HSE06, without phonons or spin–orbit coupling, but for the values that name the coupling", "program": "dft", "known_error": "In our tests on crystals other than halides to which it gave 4 to 6 eV, HSE06 missed 14 measured band gaps by 0.4 eV on average, nearly always too narrow, and 28 edges of absorption by as much, either way."}, "notes": ["Coordinates of k are in the reciprocal axes of the conventional cell."], "values": {"band_gap_eV": 4.01, "gap_type": "direct", "valence_top_at": "Γ", "conduction_bottom_at": "Γ", "least_direct_gap_eV": 4.01, "band_gap_with_spin_orbit_eV": 4.01}, "structure": {"cell": {"a": 10.623, "b": 12.724, "c": 6.922, "beta": 91.06}, "sites": [["Cs", "4e", 0.1399, 0.0796, 0.3677], ["Ga", "4e", 0.1646, 0.7001, 0.4846], ["Ga", "4e", 0.3687, 0.038, 0.897], ["Ga", "4e", 0.4843, 0.724, 0.262], ["S", "4e", 0.0588, 0.6996, 0.7653], ["S", "4e", 0.1786, 0.534, 0.3713], ["S", "4e", 0.3344, 0.1908, 0.7479], ["S", "4e", 0.3572, 0.7089, 0.9936], ["S", "4e", 0.4543, 0.0505, 0.2118]], "relaxed_in": "r²SCAN+rVV10", "starting_structure": "a calculated one from the Materials Project"}, "ground_state": {"method": "r²SCAN+rVV10", "program": "dft", "energy_above_hull_meV_per_atom": 0, "band_gap_eV": 3.33, "magnetic_order": "none"}, "notes_on_the_results": {"notes": ["The valence bands are as high at the zone-boundary point k = (0.5, 0, 0), to within 0.01 eV.", "Spin–orbit coupling doesn't change the gap in r²SCAN on this structure, and so is taken not to change HSE06's."]}, "run_times": {"this_property": ["HSE06 single point with band energies (36 atoms, 6 k-points, bands at 6 k-points): 28 s on 32 vCPUs (AMD EPYC).", "r²SCAN single point (36 atoms, 12 k-points): 21 s on 4 vCPUs (AMD EPYC).", "r²SCAN single point (36 atoms, 54 k-points): 23 s on 16 vCPUs (AMD EPYC).", "r²SCAN single point with band energies, 2 runs (36 atoms, 12 k-points): 15 s (bands at 10 k-points) and 32 s (bands at 53 k-points) on 16 vCPUs (AMD EPYC).", "r²SCAN+SOC single point with band energies (36 atoms, 12 k-points, with a search for the band edges over many further k-points): 43 s on 16 vCPUs (AMD EPYC).", "Together these used 46 vCPU-minutes.", "Of these, the runs added for a study of the band edges with spin–orbit coupling (methods run: r²SCAN, r²SCAN+SOC) used 32 vCPU-minutes.", "A calculation may also rest on runs that weren't added for it."]}}